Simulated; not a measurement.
{"formula": "AlN", "crystal": "AlN", "space_group": "P6_3mc", "property": "how much a point defect lowers the lattice thermal conductivity", "of": {"defect": "Si between the atoms", "charge": 2, "unpaired_electrons": 0, "masses_amu": {"Si": 28.1}, "1e20_per_cm3_as_percent_of_the_atoms": 0.1}, "series": ["Defects between the atoms in AlN, at a charge of +2, as scatterers of heat", "Si between the atoms in AlN, at each charge, as a scatterer of heat", "Si between the atoms in different crystals, at a charge of +2, as a scatterer of heat"], "method": {"programs": "VASP 6.6.1 for the forces, phono3py 4.13 for three-phonon scattering and the Boltzmann equation, FourPhonon 1.3 for four-phonon scattering, and our own scripts for the sum over the three lowest branches, isotope scattering (by Tamura's formula), relaxations, force constants and T-matrix", "steps": ["The defect's spin and starting structure were taken from a separate search of ours in VASP, among several structures. ", "It was relaxed in r²SCAN in supercells of 72 and 192 sites, and from r²SCAN's structure in HSE06 and in PBEsol in 72, each at that method's own lattice constants, in a uniform background charge. Since one k-point can distort a defect in the small supercell, r²SCAN relaxed it there with 3 symmetric ones, and the force that one alone then leaves was taken out of the other two methods' relaxations. Its distances and stretching constants are given for the large supercell in r²SCAN, and for the small one in the other two.", "In each of those, force constants were calculated for the guest and its first neighbours, and for any far-moved or spin-bearing atoms and their neighbours, by moves of ±0.02 Å, with symmetry used for equivalent atoms. In r²SCAN's small supercell that was done for the nearest 13 atoms, out to about the second neighbours, and every method takes the outer ones' part from there. HSE06 and PBEsol take the change from the small supercell to the large one from r²SCAN. Further out, to about 9 Å, the change in the force constants comes from the defect's strain and the pure crystal's third-order constants.", "Each phonon's rate of scattering is the T-matrix's, which holds to all orders for one defect in an endless crystal (after Mingo and others, 2010). It's averaged over the defect's orientations, multiplied by the concentration, and added to the phonon's other rates. A rate that is given for a frequency is a weighted mean over the phonons within about 12% of it, each scaled to it as the fourth power (or within about 20% and as the square, for the pure crystal's). So near a sharp resonance it can be far from the rate at that very frequency. Mass and bonds interfere, so their separate parts don't add up to the whole. A resonance here is a frequency at which one scattering channel's phase shift rises through an odd multiple of π/2, where that channel scatters as strongly as it can. It may be sharp or very broad, and is counted only if the shift goes on by at least 0.1π before it falls back. The shifts are found with the crystal's spectrum smoothed over about 0.2% of its highest frequency, so a resonance that needs a sharper feature of that spectrum, such as a flat band's edge, isn't counted. In 200 tests on coarser grids of frequencies and wavevectors, 96% gave the same result within 3%. In the others the lowest resonance moved by up to 60%, or was found on only one grid.", "The pure crystal was relaxed in each method, at 0 K and with no thermal expansion. HSE06's was relaxed in r²SCAN with the hybrid's change in the forces and stress added, as found in a supercell of 72 atoms.", "Its harmonic force constants come from moving each atom by ±0.02 Å, in r²SCAN in a supercell of 192 atoms. HSE06's and PBEsol's are those, plus the method's own difference from r²SCAN in 72 atoms. Each supercell has one k-point, away from Γ, and a cutoff of 420 eV. The dipoles' long-range part has VASP's Born charges in PBEsol, and the electronic permittivity in r²SCAN from our DFT code. It's multiplied by 1.01 in HSE06 and 0.92 in PBEsol, as fitted to their distant force constants.", "Its third- and fourth-order constants were fitted to the forces in small, randomly shaken supercells, in r²SCAN and in PBEsol. HSE06 has no fit of its own. It takes r²SCAN's, with the third order multiplied by 0.99, the ratio of the two methods' cubic forces in one shaken supercell.", "The conductivity is the lattice's alone, with three-phonon, four-phonon and natural isotope scattering, and is a mean over directions unless one is named. Relaxation times were summed over a mesh of 10,625 wavevectors, except in the three lowest branches, which our own script summed over 6,000 distinct ones that crowd towards Γ. There the three- and four-phonon rates are interpolated, with the three-phonon ones near Γ calculated on meshes two and four times as fine. For longer waves than were calculated, both are taken to fall as the square of the frequency. What the full solution of the Boltzmann equation adds to the relaxation times' result was taken from a mesh of 2,025 wavevectors, and the tunnelling between branches was added."], "known_error": "This method missed our pass mark against measurements at 300 K. For 11 impurities that give few free carriers, r²SCAN's added thermal resistivity is typically off by a factor of 1.6, either way, where the mark was 1.5. The worst three are off by 2.5 to 3, and the conductivity itself typically by 22%. Of 21 pairs of their samples that differ clearly, 15 are in the right order. A twelfth impurity gave no result. No interstitial is in that check. It's much worse for dopants that give free carriers. For five in Si, 3C-SiC and GaN, the measured added resistivity is typically four times r²SCAN's, and can be far more, probably because the carriers' own scattering is left out. So these values aren't those of a crystal with that many free carriers. The change in the force constants is cut off beyond the nearest atoms, in every method alike. Against r²SCAN's own forces for a frozen sound wave, on ten dopants, that put the bonds' part of the scattering off by about 10% in the middle of the acoustic band, and by a typical factor of 1.5 (2.7 at worst) at the lowest frequencies tested, either way. Against published calculations of 12 defects, r²SCAN's added resistivity is within 40% for nine. For three shallow dopants it's about two to four times smaller than theirs, which we haven't explained."}, "structure": {"host": {"sites_in_r²SCAN": [["Al", "2b", 0.3333, 0.6667, 0.0017], ["N", "2b", 0.3333, 0.6667, 0.3833]], "starting_structure": "a measured one from the Crystallography Open Database"}, "the_guest's_place_in_r²SCAN_as_fractions_of_the_cell": [0.0, 0.0, 0.268], "nearby_atoms_in_r²SCAN_in_Å_from_the_guest_with_x_along_a_and_y_in_the_plane_of_a_and_b": [["Si", 0.0, 0.0, 0.0], ["N", 1.43, -0.83, 0.68], ["N", 0.0, 1.65, 0.68], ["N", -1.43, -0.83, 0.68], ["Al", 1.51, -0.87, -1.63], ["Al", 0.0, 1.74, -1.63], ["Al", -1.51, -0.87, -1.63], ["Al", 1.72, 0.99, 1.38], ["Al", 0.0, -1.99, 1.38], ["Al", -1.72, 0.99, 1.38], ["N", 1.65, 0.95, -2.07], ["N", 0.0, -1.9, -2.07], ["N", -1.65, 0.95, -2.07]]}, "notes": {"on all the methods": ["These values are for this defect alone, spread at random, with no clusters or precipitates. The higher concentrations may be far more than the crystal can dissolve.", "A charged defect comes with free carriers or with other defects that balance its charge, and their own scattering is left out, as is any heat that carriers conduct. For a shallow dopant, the free carriers can scatter more than the dopant does.", "The charge's pull on the ions is included only within the supercell. In 16 tests in r²SCAN, carrying it on to 11 Å by Coulomb's law typically raised the added resistivity by about 10% (from −4 to +21%), so it's probably a little low here, unless other charges screen that pull. The rates at the lowest frequencies typically rose by half, and at most nearly threefold, while some others fell. In 56 more tests it moved the lowest resonance by over 10% in about a tenth, and at most by a factor of two.", "Spin–orbit coupling is left out.", "In r²SCAN, the added resistivity at 1e20 per cm³ changes by 1.8% without the finest mesh of wavevectors, by relaxation times, and by 4% if the second neighbours' own force constants come from the strain alone.", "The pure crystal's own force constants and scattering rates were calculated once beforehand, in 203 core-hours, which the runs below leave out.", "VASP prints its BRMIX warning once in a charged cell's first, rough run, since that starts from neutral atoms' density. That one is harmless."], "on r²SCAN": ["One distortion of the atoms around the defect is nearly unstable, with 2.6% of its stiffness in the pure crystal. Small errors in the force constants then matter much, so these values are rough.", "Left free, it lost some of the symmetry of r²SCAN's structure in the small supercell, but gained under 1 meV by that. The single k-point lacks that symmetry too and is the likely cause, so it was relaxed again with the symmetry held, and that is the structure used."], "on HSE06": ["One distortion of the atoms around the defect is nearly unstable, with 2.6% of its stiffness in the pure crystal. Small errors in the force constants then matter much, so these values are rough."]}, "run_times": ["r²SCAN relaxation in VASP, 3 runs (73 to 193 atoms): 391 to 1,425 s each on 32 vCPUs (AMD EPYC, Intel Xeon).", "r²SCAN relaxation in VASP (73 atoms): 94 s on 16 vCPUs (AMD EPYC).", "r²SCAN force constants in VASP (73 atoms): 1,005 s on 16 vCPUs (AMD EPYC).", "the change in the force constants, and the supercell's stability, 4 runs: 1 to 2 s each on 4 vCPUs (AMD EPYC, Intel Xeon).", "r²SCAN force constants in VASP, 2 runs (193 atoms): 1,924 to 2,506 s each on 32 vCPUs (AMD EPYC).", "the T-matrix, and the Boltzmann equation in phono3py, 2 runs: 217 to 274 s each on 16 vCPUs (AMD EPYC, Intel Xeon).", "the scattering's phase shifts, for any resonances, 2 runs: 72 to 84 s each on 16 vCPUs (AMD EPYC).", "HSE06 relaxation in VASP (73 atoms): 313 s on 16 vCPUs (AMD EPYC).", "HSE06 force constants in VASP (73 atoms): 2,060 s on 16 vCPUs (AMD EPYC).", "PBEsol relaxation in VASP (73 atoms): 73 s on 16 vCPUs (Intel Xeon).", "PBEsol force constants in VASP (73 atoms): 460 s on 16 vCPUs (AMD EPYC).", "the T-matrix, and the Boltzmann equation in phono3py, with no result: 19 s on 16 vCPUs (Intel Xeon)."]}